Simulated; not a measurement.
{"film": "amorphous In–Ga–Zn oxide (In:Ga:Zn = 3:1:1)", "defect": "one added H", "method": "Plane-wave PAW DFT in VASP 6.6.1, with the potentials In_d, Ga_d_GW, Zn, O and H, at 450 eV, in a periodic amorphous cell of about 72 metal atoms, made self-consistent at the one k-point (¼, ¼, ¼). Each run begins with a rough one in PBEsol, which in a charged cell gives a BRMIX warning, as it starts from neutral atoms. Every run is a single point at a structure that r²SCAN relaxed in our DFT code, in a cell that a learned potential had quenched. A defect's structure is a minimum from a search about one site. It needn't be the lowest there, nor its charge the stable one. The cell has one defect for about 100 O, and a uniform background cancels any charge. Its O are matched to the perfect film's by the least movement, which also names any vacant site, and a distance from the defect is from the nearest of that site and its H. r²SCAN and LAK are meta-GGAs, and HSE06 is a screened hybrid. A shift is a core electron's binding energy, as XPS sees it, less its element's mean in the perfect cell. An initial-state shift has no hole, and is that of the depth of r²SCAN's 1s level, for the metals too. A shift with the hole comes from the cost in total energy of taking an electron from one atom's O 1s, In 3d, Ga 2p or Zn 2p shell and out of the cell, while the valence electrons relax, without spin, and the atoms and the other core electrons are held. That cost less the 1s level's depth is set against its mean over eight O, or two atoms of that metal, drawn at random from the perfect cell, and the difference is added to the initial-state shift. A defect's cell is aligned with the perfect one on the levels of the half of the atoms that lie furthest from the defect. The atoms described are any hydroxyl's O, the nearest metal to any H on metal and, where electrons are trapped, the nearby metal or pair of metals whose spheres gain most s electrons in r²SCAN. Beside an H, those must also match the metals that hold the electrons in our DFT code. If that leaves no O or no metal, the most changed one is added, which is that within 4 Å whose 1s level the defect moves most, up or down. In, Ga and Zn count as bonded to O within 2.65, 2.35 and 2.5 Å, and to H within 2.45, 2.2 and 2.25, and H to O within 1.3.", "film's_making": "The film is modelled by 8 cubic, periodic and stoichiometric cells of 168 atoms, with no surface and no hydrogen of their own. A learned potential cooled each from a melt, at 10 K/ps from 1,900 to 700 K, at no pressure. r²SCAN relaxed the cells to zero pressure, though a cube keeps a shear stress of about 1 GPa, and aged them: it put a vacancy (neutral, and +2) or a proton at each O, or a hydride beside each metal atom, relaxed, undid that and relaxed again, and kept any form that was over 0.04 eV lower with no O–O or metal–metal bond. A wider search can still find lower ones. A sputtered or ALD film isn't made so, and its structure may differ.", "known_errors": "An initial-state shift can have the wrong sign beside a defect: in our first 450 or so defects, r²SCAN's hole added 0.4 to 1.0 eV at a hydroxyl, and took 0.3 to 1.0 eV from a metal with trapped electrons, 0.2 ± 0.1 from a hydride's metal and 0.1 ± 0.2 from an O beside a vacancy. Beside a charged defect that was alone, with no free carriers, the shifts would be roughly 0.2 eV higher for each positive charge and lower for each negative one, which can be 100% of them, and that isn't added. The few drawn atoms leave the zero of the shifts with a hole unsure by about 0.04 eV, or 8% of a shift of 0.5 eV. In five defects' cells, a cutoff of 600 eV or four k-points moved r²SCAN's shifts by at most 0.01 eV, or 2% of their mean size. Between gases, such shifts were within about 5% of those of PySCF with all electrons, though each metal had only two or three gases. No larger cell was tried, and no second code has repeated a film.", "lab_check": "Against hydroxyls' measured O 1s shifts in eight crystalline hydroxides and oxyhydroxides, r²SCAN's were 14% (0.16 eV) off on average, mostly too small, which passes our bar of 25%. LAK's and HSE06's were 12% off. In amorphous InGaZnO₄, ZnGa₂O₄ and ZnAl₂O₄, seven separations of O 1s from a metal's line, less the same in that metal's own oxide, were 92% (0.23 eV) off in r²SCAN, which misses that bar, though the sources themselves scatter by 0.1 to 0.3 eV. The shifts of metal–metal bonds in GaSe and InSe had the right sign and were 33% too small, but are too few for a test. No shift at a vacancy or a hydride was checked.", "series": "XPS shifts: added H atoms in amorphous In–Ga–Zn oxide (In:Ga:Zn = 3:1:1)", "cell": {"name": "cell 4, site 114", "atoms_with_no_defect": "In42 Ga14 Zn14 O98", "side_Å": 13.01, "film's_density_g/cm³": 6.27}, "charge": "−1", "hydrogen_is": "H on metal", "atoms_within_4_Å_of_the_defect_or_described_below,_by_their_numbers_in_this_cell,_xyz_in_Å": "H 168: 0.00 0.00 0.00; In 28: -1.34 0.93 0.73; Zn 66: -0.75 -1.66 -0.36; O 121: 2.41 -0.06 -0.22; O 71: 0.51 -2.11 1.19; O 114: -0.64 -1.08 -2.24; O 81: -2.53 -0.81 -0.03; O 95: 0.17 2.52 0.85; Ga 43: 2.16 -1.26 1.14; In 33: 2.14 1.86 0.74; O 115: -0.77 -0.03 2.93; O 157: -2.25 1.81 -1.09; O 91: 2.29 0.35 2.39; In 25: -2.35 0.09 -2.36; Zn 60: -0.78 3.17 -1.29; O 83: 0.68 2.67 -2.38; Ga 52: 0.94 0.10 3.66; O 119: -2.28 2.14 2.13; O 72: -0.88 -3.69 -0.55; In 20: -0.66 -2.39 3.03", "about_this_form": ["This form came from a search for H on metal, which usually isn't the lowest at this charge: in r²SCAN a hydroxyl beside a metal–metal bond is often lower."], "atoms": [{"line": "O 1s of atom 95", "is": "the most changed O within 4 Å", "neighbours_(and_how_many_O_each_metal_has)": "In at 2.08 Å (5 O), In at 2.20 Å (5 O), In at 2.26 Å (6 O), Zn at 2.43 Å (5 O)", "from_the_defect_Å": 2.67, "in_the_perfect_film": "In at 2.10 Å (6 O), In at 2.12 Å (5 O), In at 2.36 Å (6 O), Zn at 2.40 Å (5 O)", "moved_from_there_Å": 0.32, "initial-state_shift_in_r²SCAN_eV": -0.42, "of_which_the_change_from_the_perfect_film_eV": -0.39, "shift_with_the_hole_eV": {"r²SCAN": -0.7, "LAK": -0.72, "HSE06": -0.72}}, {"line": "In 3d of atom 28", "is": "the nearest metal to an H on metal", "neighbours": "O at 2.08, 2.20, 2.22, 2.25 and 2.46 Å; H at 1.79 Å; nearest metal Zn at 2.87 Å", "from_the_defect_Å": 1.79, "in_the_perfect_film": "O at 2.06, 2.07, 2.12, 2.21 and 2.35 Å; nearest metal Zn at 3.06 Å", "moved_from_there_Å": 0.2, "initial-state_shift_in_r²SCAN_eV": -0.12, "of_which_the_change_from_the_perfect_film_eV": -0.41, "shift_with_the_hole_eV": {"r²SCAN": -0.33, "LAK": -0.35, "HSE06": -0.37}}], "other_atoms_within_4_Å": {"columns": "the atom (and its neighbours), its distance from the defect in Å, its initial-state shift in r²SCAN, and the change in that from the perfect film, in eV", "rows": ["Zn 66 (4 O and 1 H, was 4 O) 1.85 -0.03 -0.05", "O 121 (In2Ga) 2.42 -0.01 0.02", "O 71 (In2GaZn) 2.48 0.33 0.02", "O 114 (In2Zn) 2.57 -0.42 -0.12", "O 81 (In2Zn3, was In2Zn2) 2.66 -0.47 -0.36", "Ga 43 (5 O, was 4 O) 2.75 0.50 0.10", "In 33 (5 O, was 6 O) 2.94 0.30 0.05", "O 115 (In3Ga) 3.03 0.04 -0.22", "O 157 (In2Zn2) 3.09 0.04 0.02", "O 91 (In2Ga2) 3.33 0.60 0.07", "In 25 (5 O) 3.33 -0.13 0.09", "Zn 60 (5 O) 3.51 -0.23 0.09", "O 83 (In2Zn) 3.64 -0.31 0.06", "Ga 52 (4 O) 3.78 -0.14 -0.07", "O 119 (In4) 3.78 0.03 -0.03", "O 72 (InGaZn2) 3.83 0.36 -0.11", "In 20 (6 O) 3.91 -0.21 0.06"]}, "initial-state_shifts_in_r²SCAN_of_the_cell's_98_O": {"mean_change_from_the_perfect_film_of_the_11_within_4_Å_eV": -0.09, "greatest_eV": {"here": 0.8, "at_the_same_sites_in_the_perfect_film": 0.81}, "number_over_+0.8_eV": {"here": 0, "at_the_same_sites_in_the_perfect_film": 1}}, "rough_addition_to_the_shifts_beside_the_defect_if_it_were_alone,_with_no_background_or_free_carriers,_as_a_point_charge_in_the_film's_calculated_static_permittivity_eV": -0.18, "mean_seconds_for_one_hole_on_16_vCPUs,_with_the_last_two_starting_from_r²SCAN's_orbitals": {"the start in PBEsol": 254, "r²SCAN": 438, "LAK": 552, "HSE06": 2557}, "run_times": ["r²SCAN ground state, with core levels and field gradients, in VASP, 2 runs (168 to 169 atoms): 842 to 1,052 s each on 16 vCPUs (AMD EPYC).", "single points with a core hole in r²SCAN, then LAK, then HSE06, in VASP, 2 runs (169 atoms): 3,702 to 3,905 s each on 16 vCPUs (AMD EPYC).", "LAK ground state, with core levels and field gradients, in VASP (169 atoms): 1,112 s on 16 vCPUs (AMD EPYC).", "HSE06 ground state, with core levels and field gradients, in VASP (169 atoms): 3,845 s on 16 vCPUs (AMD EPYC)."]}